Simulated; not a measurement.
{"formula": "IrAl6Si2", "space_group": "P-62m", "property": "relaxed structure and formation energy", "method": {"name": "r²SCAN", "program": "dft", "known_error": "On alloys and other crystals with few anions or none in our tests, it missed measured formation enthalpies by 0.05 eV per atom and volumes by 1.5% on average. Its competing phases and elements may have used any of our builds. Put on one zero, their energies agreed within 0.13 meV per atom in nine of ten, but about one magnetic run in fifty ended in another state."}, "notes": ["A learned potential took the relaxation's first steps, and DFT finished it. No distortion of lower symmetry was looked for, except any that an order of spins or orbitals brings, so the crystal may be unstable against one.", "The values with spin–orbit coupling rest on a further run, with no atom moved. All the others leave it out.", "The hull is built from a list of measured and predicted phases of these elements, in the same method. Most of those were relaxed by a learned potential and then loosely by DFT, which in a few left the potential's cell as it was.", "In our tests the cohesive energies of 22 transition metals missed by 0.4 eV per atom on average, and a compound carries its elements' errors in proportion.", "The states at the Fermi level are averaged over about 0.1 eV.", "A label such as Al1 counts that element's sites, in the structure's order.", "The formation energy is relative to fcc Ir, fcc Al and diamond Si.", "Our list of phases has no other structure of this formula, so none was compared."], "values": {"formation_energy_eV_per_atom": -0.265, "energy_above_hull_meV_per_atom": 70, "cohesive_energy_eV_per_atom": 4.49, "band_gap_eV": 0.0, "states_at_fermi_level_per_eV_per_atom": 0.17, "unenhanced_sommerfeld_coefficient_mJ_per_K2_per_mol_of_atoms": 0.4, "density_g_per_cm3": 4.75, "volume_Å3_per_atom": 15.94, "magnetic_order": "none", "formation_energy_with_spin_orbit_eV_per_atom": -0.261, "band_gap_with_spin_orbit_eV": 0.0, "states_at_fermi_level_with_spin_orbit_per_eV_per_atom": 0.18, "dimensions_of_bonding": 3, "is_polar": false, "nearest_neighbours_Å": {"Al–Si": 2.51, "Ir–Al": 2.53}, "neighbours": {"Ir": "9 Al (6 at 2.53 and 3 at 2.56 Å) [tricapped trigonal prism]", "Al1": "1 Ir at 2.56 Å, 4 Si at 2.79 Å and 6 Al (4 at 2.93 and 2 at 3.03 Å)", "Al2": "2 Si at 2.51 Å, 2 Ir at 2.53 Å and 8 Al (4 at 2.93, 2 at 2.97 and 2 at 3.03 Å)", "Si": "9 Al (3 at 2.51 and 6 at 2.79 Å)"}, "shortest_distances_of_other_pairs_Å": {"Ir–Ir": 3.74, "Si–Si": 3.74}, "lowest_mixture_of_other_formulas": [{"formula": "Ir2Al9", "space_group": "P2_1/c", "share_of_atoms": 0.611, "formation_energy_eV_per_atom": -0.549, "structure_is_from": "the Materials Project"}, {"formula": "Si", "share_of_atoms": 0.222}, {"formula": "Al", "share_of_atoms": 0.167}], "energy_above_that_mixture_meV_per_atom": 70}, "structure": {"cell": {"a": 6.659, "c": 3.735}, "sites": [["Ir", "1a", 0, 0, 0], ["Al", "3f", 0.3839, 0, 0], ["Al", "3g", 0.7428, 0, 0.5], ["Si", "2d", "1/3", "2/3", 0.5]], "relaxed_in": "r²SCAN", "before_relaxation": {"source": "a calculated one from the Alexandria database", "space_group": "P-62m", "cell": {"a": 6.707, "c": 3.744}, "sites": [["Ir", "1a", 0, 0, 0], ["Al", "3f", 0.3862, 0, 0], ["Al", "3g", 0.742, 0, 0.5], ["Si", "2d", "1/3", "2/3", 0.5]]}}, "notes_on_the_results": {"notes": ["No moments survive from a start with parallel spins."]}, "run_times": {"relaxation_and_ground_state": ["The learned potential PET-MAD, first guess at the structure, which DFT may not use (9 atoms): 16 s on 4 vCPUs (AMD EPYC).", "r²SCAN single point, 4 runs (9 atoms): from 7 s (270 k-points, light settings) to 12 s (832 k-points) on 4 vCPUs (AMD EPYC), summing to 37 s.", "r²SCAN relaxation (9 atoms, 360 k-points, 6 steps): 16 s on 4 vCPUs (AMD EPYC).", "r²SCAN single point with band energies (9 atoms, 396 k-points, bands at 148 k-points): 14 s on 4 vCPUs (AMD EPYC).", "r²SCAN single point with density of states (9 atoms, 200 k-points, 1,600-point k-mesh for the density of states): 7 s on 4 vCPUs (AMD EPYC).", "r²SCAN+SOC single point with density of states (9 atoms, 200 k-points, 1,600-point k-mesh for the density of states): 13 s on 16 vCPUs (AMD EPYC).", "Together these used 9.5 vCPU-minutes."]}}